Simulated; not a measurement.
{"formula": "CrO(OH)", "space_group": "R3m", "property": "piezoelectric response", "method": {"name": "r²SCAN+U+rVV10 (U = 1 eV on Cr), from the Berry phases and stresses of strained cells, the Born charges and the vibrations at Γ, at 0 K, with those charges from Berry phases, and with the electronic permittivity in HSE06, in its magnetic order and averaged over that order's domains", "program": "dft", "known_error": "In our tests of r²SCAN on three crystals like wurtzite, d₃₃ was 2 to 20% from the measured one, and a soft crystal's coefficients, or those whose electrons' and atoms' parts largely cancel, can be much further off; none of those tests was on a magnet."}, "notes": ["Perturbation theory here doesn't take r²SCAN with spin, so the electronic permittivity, on which k² and g rest in part, is HSE06's. In our tests HSE06's electronic permittivity was 5% below the measured one in MnO, and 7 to 25% below PBEsol+U's in four oxides. The H nuclei's zero-point motion is left out, and can change the response greatly where a hydrogen bond is short or a group of atoms turns easily.", "The coefficients are the independent ones of one structural domain, in Voigt's notation, with x along a and y in the plane of a and b. e is for a held strain, and d for a free crystal. Both change sign in the inverted crystal.", "The remaining notes are on the crystal's structure and ground state.", "A real form can lie above another if it is made at high pressure or temperature. DFT can also misrank two forms, as r²SCAN puts rutile above anatase, and hcp Co above bcc.", "In our tests on oxides, the gap in r²SCAN with a U missed measured ones by 0.5 eV on average, and was about as often too wide as too narrow.", "r²SCAN+U+rVV10 can choose the wrong magnetic order, or give one to a crystal that really has none."], "caution": "Some of these results are doubtful; see the notes after them.", "structure": {"cell": {"a": 2.978, "c": 13.428}, "sites": [["Cr", "3a", 0, 0, 0], ["O", "3a", 0, 0, 0.4051], ["O", "3a", 0, 0, 0.5892], ["H", "3a", 0, 0, 0.5107]], "relaxed_in": "r²SCAN+U+rVV10 (U = 1 eV on Cr)", "starting_structure": "a measured one, of the deuterated compound, from the Crystallography Open Database"}, "values": {"largest_longitudinal_e_C_per_m2": 4.08, "largest_longitudinal_d_pC_per_N": 16.9, "largest_shear_d_pC_per_N": 11.4, "size_of_hydrostatic_d_pC_per_N": 18.8, "largest_longitudinal_g_mV_m_per_N": 99.5, "largest_thickness_coupling_k2_percent": 41.8, "largest_shear_thickness_coupling_k2_percent": 15.3, "largest_clamped_film_e31f_C_per_m2": 0.33, "largest_harvesting_figure_GPa": 1.2, "e_C_per_m2": {"e15": 0.13, "e22": -0.04, "e31": 1.25, "e33": 4.08}, "d_pC_per_N": {"d15": 7.8, "d22": -0.2, "d31": 1.0, "d33": 16.9}, "elastic_constants_GPa": {"C11": 284, "C12": 80.0, "C13": 53.6, "C33": 236, "C44": 16.7, "C14": -0.6}}, "ground_state": {"method": "r²SCAN+U+rVV10", "program": "dft", "energy_above_hull_meV_per_atom": 20, "magnetic_order": "antiferromagnetic"}, "notes_on_the_results": {"notes": ["The longitudinal e is largest in size along c, at +4.08 C/m². Of that, +0.17 comes from the electrons with the atoms held, and +3.91 from the atoms' shifts, to which the vibration at 1973 cm⁻¹ (90% H and 10% O, by kinetic energy) gives +2.16.", "A plate's most nearly longitudinal thickness vibration has a coupling k² of up to 41.8%, with the plate's normal along c. Along it, the static permittivity with the cell held is 11.1, and the stiffness against stretching is 236 GPa. A shear thickness vibration's k² is up to 15.3%, with the normal along (x, y, z) = (0.00, 0.83, 0.56). Its motion is along (x, y, z) = (0.00, −0.35, 0.94), with an e of 1.05 C/m² in size and a stiffness at zero field of 77.3 GPa. The static permittivity along that normal is 8.9.", "In a film that its substrate holds in the plane, the transverse coefficient e₃₁,f, which is the charge on its faces for a stretch in the plane, is up to 0.33 C/m² in size, with the film's normal along (x, y, z) = (0.02, 0.00, 1.00). With that normal, e₃₁,f is +0.33 C/m² for any stretch in the plane. Of the +0.33, −0.03 comes from the electrons with the atoms held, and +0.36 from the atoms' shifts, to which the vibration at 526 cm⁻¹ (74% O and 24% Cr, by kinetic energy) gives +0.72. The harvesting figure e₃₁,f²/ε is up to 1.2 GPa, with the normal along (x, y, z) = (0.00, 0.96, 0.26), where e₃₁,f is 0.30 C/m² in size and the film's relative permittivity is 8.7.", "In size, the largest longitudinal d is 16.9 pC/N, along c. The largest voltage coefficient g of a plate with electrodes on its faces, which is d over the free crystal's permittivity, both along its normal, is 99.5 mV m/N, along c. The largest shear coefficient of any cut is 11.4 pC/N in size, with the field along (x, y, z) = (0.00, 0.71, 0.71), and the shear in a plane that contains the field. The hydrostatic coefficient, which is the polarisation that an equal pressure on all sides gives, is 18.8 pC/N in size. For a field along the polar axis, in whichever sense gives the larger result, the least of the three principal strain coefficients is 0.5 pC/N. That is no further from zero than its error of 0.8 pC/N, so its sign isn't settled.", "Without the outer atoms of its molecular groups or complex anions, the crystal is within 0.2 Å of having an inversion centre. So the effect rests on the orientation that those have here.", "For comparison, the crystal was relaxed again and calculated wholly in PBEsol, with a U of 2.8 eV on Cr, without dispersion forces. Its volume there is 0.8% smaller. Its gap on the k-mesh is then 2.71 eV. That gives a largest longitudinal e of 7.18 C/m² and d of 26.3 pC/N. That relaxation, and any run in PBEsol with phonons or Berry phases, count in this record's times, but not in its values.", "The remaining notes are on the crystal's structure and ground state.", "The crystal lies 20 meV per atom above another structure of this formula, a measured one (COD 1008756) in space group Pmn2_1.", "In its magnetic order, a distortion strains the crystal by up to 0.6%, which is averaged out in the structure that is given."]}, "run_times": {"this_property": ["r²SCAN+U+rVV10 finite-difference Γ-point phonons with their ground state (8 atoms, 128 k-points, spin-polarised): 55 s on 16 vCPUs (Intel Xeon).", "r²SCAN+U+rVV10 single point with Berry-phase polarisation, 9 runs (8 atoms, 320 k-points, spin-polarised): 14 to 24 s each on 4 vCPUs (Intel Xeon), summing to 3.1 min.", "r²SCAN+U+rVV10 single point with Berry-phase polarisation, 17 runs (8 atoms, spin-polarised): from 6 s to 23 s (both of those: 405 k-points) on 16 vCPUs, summing to 2.9 min.", "HSE06 single point (8 atoms, 36 k-points, spin-polarised): 10 s on 16 vCPUs (Intel Xeon).", "HSE06 DFPT permittivity and Born charges with their ground state (8 atoms, 36 k-points, further k-points of its own for the field's response, spin-polarised): 94 s on 16 vCPUs (Intel Xeon).", "PBEsol+U single point (8 atoms, 128 k-points, spin-polarised): 8 s on 4 vCPUs (Intel Xeon).", "PBEsol+U relaxation (8 atoms, 128 k-points, spin-polarised, 9 steps): 15 s on 4 vCPUs (Intel Xeon).", "PBEsol+U relaxation (8 atoms, 576 k-points, spin-polarised, 2 steps): 14 s on 16 vCPUs (Intel Xeon).", "PBEsol+U single point with band energies (8 atoms, 576 k-points, bands at 234 k-points, spin-polarised): 20 s on 16 vCPUs (Intel Xeon).", "PBEsol+U single point with band energies (8 atoms, 576 k-points, bands at 5 k-points, spin-polarised): 14 s on 4 vCPUs (Intel Xeon).", "PBEsol+U DFPT Γ-point phonons, permittivity and Born charges with their ground state (8 atoms, 216 k-points, further k-points of its own for the field's response, spin-polarised): 30 s on 16 vCPUs (Intel Xeon).", "PBEsol+U single point with Berry-phase polarisation, 9 runs (8 atoms, 320 k-points, spin-polarised): 11 to 17 s each on 4 vCPUs (Intel Xeon), summing to 1.9 min.", "Together these used 2.1 vCPU-hours."]}}